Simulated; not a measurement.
{"formula": "BaNiO3", "space_group": "P6_3/mmc", "property": "point defect", "of": {"defect": "Ba on Ni's site"}, "method": {"name": "HSE06 supercell at one k-point, with the atoms held where r²SCAN left them after a search in PBEsol, and corrected for its size", "program": "VASP 6.6.1, with our DFT code for the band gap and the permittivities, and pydefect 0.10.1 for the correction", "known_error": "This sort of defect wasn't checked systematically, but donors' levels deeper than 0.1 eV were 0.3 eV from measured ones on average, and anion vacancies' 0.5 eV."}, "notes": ["Charges from +2 to −2 were calculated, in a supercell of 60 atoms whose images lie 9.6 Å apart. There, at one mean-value k-point, away from Γ, VASP relaxed 17 defect structures with PBEsol, and then, with r²SCAN, the best at each charge that the defect held. A relaxation stops, often at its first step in the second functional, once it is predicted to gain under 4 meV more in the first or 8 meV in the second, and that gain is counted. One that runs out of steps may have up to 50 meV left. The size correction (after Kumagai and Oba) uses a static permittivity of 12 to 103 by axis.", "This method has missed carriers that trap themselves on low-spin Co in its oxides, so it may miss one on Ni here, and a level near a band edge may in truth be deeper.", "In such a compound of Ni, HSE06's gap may be too wide as well as too narrow, and the levels' depths err with it.", "The remaining notes are on the crystal's structure and ground state.", "The gap in r²SCAN is typically 20 to 30% too narrow, by our tests."], "caution": "Some of these results are doubtful; see the notes after them.", "values": {"host_band_gap_eV": 3.25, "stable_charges": null, "transition_levels": [{"charges": "+2/0", "above_valence_band_eV": null, "below_conduction_band_eV": null}, {"charges": "0/-1", "above_valence_band_eV": null, "below_conduction_band_eV": null}]}, "structure": {"cell": {"a": 5.65, "c": 4.779}, "sites": [["Ba", "2c", "1/3", "2/3", 0.25], ["Ni", "2a", 0, 0, 0], ["O", "6h", 0.8533, 0.7066, 0.25]], "relaxed_in": "r²SCAN", "starting_structure": "a measured one from the Crystallography Open Database"}, "ground_state": {"method": "r²SCAN", "program": "our DFT code", "energy_above_hull_meV_per_atom": 0, "magnetic_order": "none"}, "notes_on_the_results": {"notes": ["VASP then ran HSE06 on five of the defect's structures and on the perfect cell, with the atoms held. Those are the states that were stable in r²SCAN or might become so, and the hybrid hasn't tested any other charge. The valence-band top is the perfect cell's highest level, moved by r²SCAN's step from its k-point to the true top, and the gap of 3.3 eV is HSE06's by our DFT code.", "In a hybrid, at least one of this crystal's defects came out stable throughout the gap with its spin spread over many atoms. So the host's own atoms probably take moments in any cell that has spin, which then lies far too low beside those that were run without it. No charge or level here is settled.", "As the Fermi level rises through the gap, the defect's charge seems to go from +2 to 0, then −1. (+2/0) isn't settled, and came out 1.53 eV above the valence-band top and 1.72 eV below the conduction-band bottom. It takes more than one electron at once (negative U), and there the charge +1 lies 0.24 eV higher. (0/−1) isn't settled, and came out 1.60 eV above the valence-band top and 1.65 eV below the conduction-band bottom.", "Counting from the valence-band top, the study from r²SCAN's energies, in the same gap, has (+2/+1) at 1.54 eV; (+1/0) at 1.82 eV; (0/−1) at 1.96 eV; (−1/−2) at 2.99 eV. Not all of that study's levels are settled.", "At a charge of −1, with one unpaired electron and 69% of the atoms' spin on one Ni, it has 5 O at 2.37 to 2.76 Å and 1 Ni at 2.61 Å, where Ni had 6 O at 1.87 Å and 1 Ni at 2.39 Å (of which 1 O is now 3.11 Å away), and lies 1.4 Å off the site, and one O atom has moved 2.9 Å off its site. At a charge of 0, with two unpaired electrons and 70% of the atoms' spin on one Ni and two O, it has 4 O at 2.42 to 2.75 Å and 1 Ni at 2.70 Å, where Ni had 6 O at 1.87 Å and 1 Ni at 2.39 Å (of which 2 O are now 3.17 to 3.36 Å away), and lies 1.6 Å off the site, and one O atom has moved 2.6 Å off its site. At a charge of +2, it has 6 O at 2.46 to 2.86 Å and 1 Ni at 2.86 Å, where Ni had 6 O at 1.87 Å and 1 Ni at 2.39 Å (of which 2 O are now 3.26 to 3.37 Å away), and lies 2.0 Å off the site, and one O atom has moved 2.4 Å off its site.", "At a charge of −2, HSE06 leaves a force of 1.5 eV/Å, net of any in the perfect cell, on an atom of a localised state that misses being stable by 0.21 eV, so that state might gain up to some tenths of an eV by relaxing.", "Each charge's spin was chosen in PBEsol, at a k-point that splits degenerate levels, so a higher one may be the true one. At a charge of +2 it has moved so far that it is really an interstitial beside a vacancy. This Ba has no valence electron left to give once the defect's charge is −2, so at +2 the further holes are on the host's atoms, some of which may have formed a new bond. Only the nearest neighbours are listed, so longer bonds may be left out. The host's Ni may turn high-spin beside a defect, which wasn't sought, so lower states may have been missed."]}, "run_times": {"this_property": ["Our DFT code, r²SCAN single point (10 atoms, 80 k-points): 6 s on 4 vCPUs (AMD EPYC).", "Our DFT code, HSE06 single point with band energies (10 atoms, 80 k-points, bands at 2 k-points): 32 s on 16 vCPUs (AMD EPYC).", "Our DFT code, r²SCAN single point with band energies (10 atoms, 150 k-points, bands at 4 k-points): 6 s on 4 vCPUs (AMD EPYC).", "Our DFT code, r²SCAN DFPT Γ-point phonons, permittivity and Born charges with their ground state (10 atoms, 150 k-points, further k-points of its own for the field's response): 18 s on 16 vCPUs (AMD EPYC).", "Our DFT code, r²SCAN DFPT Γ-point phonons with their ground state (10 atoms, 576 k-points): 37 s on 16 vCPUs (AMD EPYC).", "pydefect, finite-size charge corrections, 21 runs: 2 to 3 s each on 4 vCPUs, summing to 54 s.", "Its runs, timed or not, include those on the perfect crystal, and the semilocal search for the defect's structures."]}}